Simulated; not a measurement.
{"formula": "VRhPt", "space_group": "Cmcm", "property": "relaxed structure and formation energy", "method": {"name": "r²SCAN", "program": "dft", "known_error": "On alloys and other crystals with few anions or none in our tests, it missed measured formation enthalpies by 0.05 eV per atom and volumes by 1.5% on average. Its competing phases and elements may have used any of our builds. Put on one zero, their energies agreed within 0.13 meV per atom in nine of ten, but about one magnetic run in fifty ended in another state."}, "notes": ["A learned potential took the relaxation's first steps, and DFT finished it. No distortion of lower symmetry was looked for, except any that an order of spins or orbitals brings, so the crystal may be unstable against one.", "The values with spin–orbit coupling rest on a further run, with no atom moved. All the others leave it out.", "The hull is built from a list of measured and predicted phases of these elements, in the same method. Most of those were relaxed by a learned potential and then loosely by DFT, which in a few left the potential's cell as it was.", "In our tests the cohesive energies of 22 transition metals missed by 0.4 eV per atom on average, and a compound carries its elements' errors in proportion.", "The states at the Fermi level are averaged over about 0.1 eV.", "The formation energy is relative to bcc V, fcc Rh and fcc Pt.", "Our list of phases has no other structure of this formula, so none was compared."], "values": {"formation_energy_eV_per_atom": -0.531, "energy_above_hull_meV_per_atom": 14, "cohesive_energy_eV_per_atom": 5.8, "band_gap_eV": 0.0, "states_at_fermi_level_per_eV_per_atom": 0.76, "unenhanced_sommerfeld_coefficient_mJ_per_K2_per_mol_of_atoms": 1.8, "density_g_per_cm3": 13.92, "volume_Å3_per_atom": 13.88, "magnetic_order": "none", "formation_energy_with_spin_orbit_eV_per_atom": -0.528, "band_gap_with_spin_orbit_eV": 0.0, "states_at_fermi_level_with_spin_orbit_per_eV_per_atom": 0.77, "dimensions_of_bonding": 3, "is_polar": false, "nearest_neighbours_Å": {"V–Rh": 2.57, "V–Pt": 2.7}, "neighbours": {"V": "4 Rh (2 at 2.57 and 2 at 2.72 Å), 6 Pt (4 at 2.70 and 2 at 2.76 Å) and 2 V at 2.72 Å [anticuboctahedron]", "Rh": "4 V (2 at 2.57 and 2 at 2.72 Å), 6 Rh (4 at 2.63 and 2 at 2.72 Å) and 2 Pt at 2.78 Å [anticuboctahedron]", "Pt": "6 V (4 at 2.70 and 2 at 2.76 Å), 4 Pt (2 at 2.71 and 2 at 2.72 Å) and 2 Rh at 2.78 Å [anticuboctahedron]"}, "lowest_mixture_of_other_formulas": [{"formula": "V2Rh5Pt", "space_group": "Amm2", "share_of_atoms": 0.533, "formation_energy_eV_per_atom": -0.453, "structure_is_from": "OQMD"}, {"formula": "VPt", "space_group": "Pmma", "share_of_atoms": 0.267, "formation_energy_eV_per_atom": -0.678, "structure_is_from": "the Materials Project"}, {"formula": "VPt2", "space_group": "Immm", "share_of_atoms": 0.2, "formation_energy_eV_per_atom": -0.615, "structure_is_from": "the Materials Project"}], "energy_above_that_mixture_meV_per_atom": 14}, "structure": {"cell": {"a": 2.721, "b": 14.013, "c": 4.368}, "sites": [["V", "4c", 0, 0.1142, 0.25], ["Rh", "4c", 0, 0.7702, 0.25], ["Pt", "4c", 0, 0.4431, 0.25]], "relaxed_in": "r²SCAN", "before_relaxation": {"source": "a calculated one from the Alexandria database", "space_group": "Cmcm", "cell": {"a": 2.749, "b": 14.114, "c": 4.404}, "sites": [["V", "4c", 0, 0.1138, 0.25], ["Rh", "4c", 0, 0.7702, 0.25], ["Pt", "4c", 0, 0.4432, 0.25]]}}, "notes_on_the_results": {"notes": ["No lower state came from starting with parallel or opposed spins."]}, "run_times": {"relaxation_and_ground_state": ["The learned potential PET-OMat, first guess at the structure, which DFT may not use (6 atoms): 13 s on 4 vCPUs (AMD EPYC).", "r²SCAN single point, 9 runs (6 atoms): from 7 s (400 k-points, light settings) to 23 s (360 k-points, spin-polarised, light settings) on 4 vCPUs (AMD EPYC), summing to 1.9 min.", "r²SCAN single point, 4 runs (12 atoms, spin-polarised, light settings): from 11 s (200 k-points) to 22 s (240 k-points) on 16 vCPUs (AMD EPYC), summing to 61 s.", "r²SCAN relaxation (6 atoms, 450 k-points, 6 steps): 18 s on 4 vCPUs (AMD EPYC).", "r²SCAN single point with band energies (6 atoms, 560 k-points, bands at 415 k-points): 6 s on 16 vCPUs (AMD EPYC).", "r²SCAN single point with density of states (6 atoms, 288 k-points, 2,304-point k-mesh for the density of states): 14 s on 4 vCPUs (AMD EPYC).", "r²SCAN+SOC single point with density of states (6 atoms, 288 k-points, 2,304-point k-mesh for the density of states): 23 s on 16 vCPUs (AMD EPYC).", "Together these used 35 vCPU-minutes."]}}